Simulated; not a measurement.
{"material": "amorphous Bi₅₉Nb₄₁ oxide", "family": "optical oxide films and glasses", "design": {"base": "Bi", "second": "Nb", "second_percent": 41, "third": null, "third_percent": 0, "fourth": null, "fourth_percent": 0}, "nominal_atomic_percent": {"Bi": 20.27, "Nb": 14.09, "O": 65.64}, "method": "One cell of this glass, which learned potentials quenched from the melt and DFT then relaxed. One cell's values scatter about the glass's. Springs kept the hot anions from pairing. So fast a quench leaves more disorder than a real glass has, and the composition may really crystallise or unmix. VASP then calculated the cells in r²SCAN+rVV10 at one k-point, without spin. A cell counts as relaxed if no force is over 0.15 eV/Å. A learned potential proposes how the ions follow a strain or a field, and directions in which it slides are pinned. That can leave one cell's modulus a fifth too high. The moduli are Voigt's averages, an upper bound. Neighbours are counted within 1.32 times the cation's usual distance to its three nearest anions, and their means are over the cations. The mean bond length averages each kind of bond's median. The formation energy is from the elements' crystals and molecules, whose runs had their own cutoff and k-meshes, with no correction. The electrons' responses are plain r²SCAN's. ε∞ and the Born charges are from our DFT code, by perturbation theory on a 3×3×3 mesh, and the ions' part of κ from its r²SCAN+rVV10 forces at one k-point. For the charges and the ions' part, our DFT code first relaxed each cell's atoms and volume again, in r²SCAN+rVV10. ε∞, the other values and any relaxed structure shown are of the cells as VASP had relaxed them. The spectrum is VASP's, of independent electrons on a 2×2×2 mesh, with the empty bands raised by HSE06's shift. Tauc's line is fitted where α is 30,000 to 200,000 per cm, and no gap is given where it ends well below the cells' lowest transitions. The index is at 633 nm, from our DFT code's ε∞, with that spectrum's dispersion.", "check_against_measurements": {"summary": "Against measurements on dense films and bulk glasses of oxides and oxynitrides, this method's mean error, and its root-mean-square error in a change, were: density 1% low and 5% (45 cases); Young's modulus 18% low and 21% (29 cases); index 1% high and 3% (34 cases); dielectric constant κ 3% low and 37% (76 cases); Tauc gap 13% low and 23% (31 cases, and 1 with no value). Over amorphous materials of all sorts, they were 1% high and 2% for 50 bond lengths, and 1% high and 13% for 53 coordination numbers. No formation energy or thermal conductivity was compared. Those cases had ε∞, the Born charges and the forces from VASP, so the index and κ with our DFT code's haven't been compared with measurements.", "properties": {"density": {"bar": "met", "least_change_taken_as_resolved": "12%"}, "Young's modulus": {"bar": "missed, with an error in a change of 21% (23% among films), against a bar of 11% and 64% for predicting no change", "least_change_taken_as_resolved": "26%"}, "refractive index": {"bar": "missed, with an error in a change of 4.1% among films, against a bar of 3.5% and 19% for predicting no change", "least_change_taken_as_resolved": "7%"}, "dielectric constant κ": {"bar": "missed, with an error in a change of 37% (45% among films), against a bar of 15% and 90% for predicting no change", "least_change_taken_as_resolved": "57%"}, "Tauc gap": {"bar": "missed, with an error in a change of 23%, against a bar of 9% and 39% for predicting no change", "least_change_taken_as_resolved": "26%"}, "mean bond length": {"bar": "missed, with an error in a change of 2.7% among films, against a bar of 2% and 22% for predicting no change", "least_change_taken_as_resolved": "4%"}, "mean coordination number": {"bar": "missed, with an error in a change of 13% (15% among films), against a bar of 10% and 69% for predicting no change", "least_change_taken_as_resolved": "17%"}}}, "atoms_in_the_cell": {"Bi": 20, "Nb": 14, "O": 65}, "density_g_per_cm3": 7.286, "youngs_modulus_gpa": 65.575, "mean_coordination": 5.853, "mean_bond_length_angstrom": 2.196, "formation_energy_ev_per_atom": -2.125, "static_dielectric_constant": 39.656, "refractive_index": 2.381, "tauc_gap_ev": 3.738, "bulk_modulus_gpa": 57.736, "shear_modulus_gpa": 25.015, "electronic_dielectric_constant": 5.324, "hse06_gap_between_levels_at_gamma_ev": 3.769, "failures": [], "structure_from_the_learned_potential": {"cubic_cell_side_angstrom": 11.52, "positions_angstrom": {"Bi": [[2.713, 9.363, 6.566], [10.763, 11.014, 2.354], [10.27, 7.002, 8.278], [6.863, 1.51, 11.112], [10.517, 7.351, 1.267], [9.601, 3.323, 1.47], [3.704, 11.198, 0.599], [1.93, 1.004, 9.332], [3.867, 9.022, 3.121], [5.231, 3.63, 1.844], [3.46, 4.009, 6.506], [8.011, 8.519, 4.673], [7.928, 3.809, 7.003], [6.517, 9.14, 8.836], [7.684, 0.284, 4.356], [4.308, 7.442, 0.209], [1.097, 0.578, 5.885], [4.193, 3.764, 9.805], [2.041, 5.844, 3.048], [9.681, 10.284, 7.338]], "Nb": [[0.696, 5.106, 10.95], [5.813, 6.03, 4.858], [5.352, 1.223, 6.988], [0.096, 8.202, 4.931], [7.248, 5.746, 10.336], [10.771, 4.466, 5.006], [7.236, 9.969, 1.108], [0.137, 3.786, 8.005], [7.395, 6.335, 2.03], [2.502, 6.891, 8.716], [3.866, 0.993, 4.174], [0.67, 9.58, 10.367], [1.312, 2.521, 2.079], [10.248, 1.54, 9.612]], "O": [[3.688, 8.266, 8.661], [6.261, 7.312, 9.943], [9.052, 0.336, 9.012], [8.953, 5.898, 2.861], [2.637, 9.579, 1.521], [2.13, 11.236, 7.603], [10.114, 8.174, 6.285], [8.925, 10.801, 1.318], [2.696, 10.985, 4.909], [2.332, 10.542, 10.334], [1.448, 7.914, 10.139], [2.023, 1.747, 3.698], [9.383, 2.272, 11.141], [8.455, 5.865, 8.946], [3.502, 1.75, 6.087], [2.127, 1.319, 0.956], [6.292, 0.121, 1.084], [4.812, 2.097, 11.108], [7.929, 8.049, 1.322], [11.164, 9.232, 0.373], [2.08, 3.396, 8.007], [2.575, 3.963, 2.017], [0.082, 0.31, 10.328], [10.738, 8.7, 3.41], [0.416, 3.374, 6.029], [7.079, 9.885, 10.743], [3.649, 6.968, 2.183], [5.295, 9.069, 1.255], [0.311, 3.348, 9.963], [5.856, 5.964, 0.606], [7.142, 1.811, 6.743], [6.335, 4.207, 9.844], [8.55, 8.829, 8.377], [1.535, 7.489, 7.203], [0.918, 6.341, 1.289], [0.583, 9.863, 5.956], [7.152, 2.782, 1.274], [10.962, 1.673, 2.061], [9.028, 3.76, 5.128], [7.126, 10.047, 3.259], [10.47, 5.157, 7.004], [1.893, 8.145, 4.336], [0.008, 3.869, 3.436], [2.52, 5.588, 10.615], [9.782, 11.372, 4.18], [10.736, 6.23, 10.856], [4.803, 2.916, 7.908], [11.4, 6.28, 4.719], [4.208, 11.397, 2.741], [3.719, 5.525, 8.139], [6.317, 4.957, 3.152], [6.65, 7.356, 5.953], [0.215, 1.554, 8.087], [0.185, 3.826, 0.822], [11.177, 9.47, 8.841], [6.454, 7.377, 3.411], [5.303, 0.022, 8.288], [6.064, 4.513, 5.938], [4.816, 2.5, 3.597], [7.785, 10.319, 5.921], [4.042, 6.219, 4.917], [0.662, 5.524, 8.855], [9.817, 3.015, 8.339], [5.35, 0.243, 5.298], [8.309, 5.426, 0.357]]}}, "structure_relaxed_by_dft": {"cubic_cell_side_angstrom": 11.411, "positions_angstrom": {"Bi": [[2.748, 9.42, 6.501], [10.75, 10.923, 2.396], [10.073, 6.971, 8.259], [6.69, 1.575, 10.94], [10.365, 7.31, 1.366], [9.269, 3.399, 1.477], [3.758, 11.194, 0.568], [1.88, 1.048, 9.259], [4.05, 8.862, 3.108], [5.021, 3.696, 1.618], [3.476, 4.01, 6.357], [8.091, 8.365, 4.629], [7.871, 3.802, 6.969], [6.43, 9.052, 8.742], [7.643, 0.284, 4.361], [4.082, 7.549, 0.203], [0.951, 0.638, 5.758], [3.861, 3.797, 9.627], [2.064, 5.776, 3.017], [9.606, 10.186, 7.251]], "Nb": [[0.656, 5.137, 10.91], [5.839, 5.858, 4.805], [5.329, 1.231, 6.926], [0.187, 8.114, 4.914], [7.102, 5.642, 10.268], [10.685, 4.407, 4.963], [7.234, 9.899, 1.111], [0.12, 3.771, 7.953], [7.276, 6.307, 2.013], [2.461, 6.883, 8.595], [3.795, 1.011, 4.093], [0.66, 9.525, 10.3], [1.186, 2.487, 2.022], [10.069, 1.516, 9.555]], "O": [[3.686, 8.228, 8.544], [6.149, 7.21, 9.797], [8.885, 0.327, 8.926], [8.918, 5.827, 2.791], [2.858, 9.214, 1.324], [2.09, 11.243, 7.493], [10.002, 8.101, 6.217], [8.92, 10.74, 1.355], [2.614, 10.922, 4.849], [2.319, 10.45, 10.211], [1.469, 7.828, 10.045], [1.923, 1.729, 3.663], [9.146, 2.268, 11.029], [8.327, 5.735, 8.863], [3.521, 1.8, 5.944], [2.027, 1.208, 0.963], [6.26, 0.147, 1.064], [4.615, 2.097, 11.33], [8.026, 7.984, 1.326], [11.125, 9.2, 0.459], [2.113, 3.336, 7.99], [2.497, 3.905, 1.883], [0.022, 0.276, 10.239], [10.606, 8.609, 3.435], [0.472, 3.33, 6.003], [7.059, 9.793, 10.636], [3.761, 6.773, 2.17], [5.425, 8.908, 1.296], [0.304, 3.33, 9.904], [5.897, 6.001, 0.607], [7.151, 1.74, 6.727], [6.139, 4.126, 9.847], [8.483, 8.705, 8.324], [1.561, 7.427, 7.042], [0.984, 6.315, 1.25], [0.582, 9.772, 5.92], [7.014, 2.819, 1.217], [10.797, 1.664, 2.016], [8.943, 3.681, 5.072], [7.096, 9.962, 3.226], [10.343, 5.081, 6.932], [1.923, 8.085, 4.193], [0.071, 3.795, 3.427], [2.548, 5.54, 10.521], [9.804, 11.299, 4.287], [10.597, 6.251, 10.744], [4.757, 2.863, 7.835], [11.345, 6.202, 4.678], [4.093, 11.173, 2.709], [3.732, 5.459, 8.106], [6.315, 4.889, 3.115], [6.981, 6.894, 5.916], [0.148, 1.561, 8.022], [0.051, 3.863, 0.835], [11.062, 9.337, 8.773], [6.394, 7.352, 3.421], [5.197, 0.001, 8.21], [5.807, 4.244, 5.81], [4.661, 2.449, 3.317], [7.698, 10.146, 5.899], [4.093, 6.265, 4.936], [0.675, 5.487, 8.772], [9.658, 3.017, 8.273], [5.321, 0.276, 5.192], [8.273, 5.275, 0.356]]}}, "run_times": ["r²SCAN response to a field in our DFT code, 8 runs (99 atoms): 32 to 41 s each on one H100.", "r²SCAN+rVV10 relaxation in our DFT code, 4 runs (99 atoms): 105 to 491 s each on 8 vCPUs (AMD EPYC, Intel Xeon).", "r²SCAN+rVV10 force constants in our DFT code, along moves proposed by the learned potential PET-MAD-S 1.6, 4 runs (99 atoms): 253 to 476 s each on 8 vCPUs (AMD EPYC, Intel Xeon)."]}